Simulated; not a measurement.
{"formula": "Ca2MgPt3Zn4", "space_group": "P-4m2", "property": "optical response and colour of a metal", "method": {"name": "r²SCAN", "program": "dft", "known_error": "In our tests on 21 metals, its reflectance near 633 nm missed the measured one by 4 percentage points in the median, but by 19 to 28 in copper, TiN and AuAl₂, and in an earlier test by 38 in VN."}, "notes": ["The spectrum is that of independent particles, without local fields or spin–orbit coupling. The free electrons' damping isn't calculated, but taken as 0.1 eV. The transitions between bands are smeared by 0.1 eV, and their lifetimes, which would smooth peaks and dips, are left out.", "A reflectance is a flat surface's at normal incidence, and the colour is that of its mirror reflection in daylight. They and ε are means over polarisations. The film is free-standing and has that mean ε, and the sunlight is AM1.5G. The sphere is far smaller than the wavelength, and a value for a range is a mean over photon energy.", "The lowest plasmon is taken as the first energy at which ε₁ rises through zero with an ε₂ under 2, or under 5 if that zero is sharp. The strongest peak of energy loss can lie far higher. Over 8 eV ε₁ often grazes zero, so the plasmon can be many eV wide, and another zero could have counted. Its energy hasn't been tested against measurement."], "structure": {"cell": {"a": 4.012, "c": 11.665}, "sites": [["Ca", "2g", 0, 0.5, 0.2673], ["Mg", "1a", 0, 0, 0], ["Pt", "1b", 0.5, 0.5, 0], ["Pt", "2g", 0, 0.5, 0.6383], ["Zn", "1c", 0.5, 0.5, 0.5], ["Zn", "1d", 0, 0, 0.5], ["Zn", "2g", 0, 0.5, 0.8526]], "relaxed_in": "r²SCAN", "starting_structure": "a calculated one from the Alexandria database"}, "values": {"unscreened_plasma_energy_of_free_electrons_eV": 4.27, "least_unscreened_plasma_energy_over_polarisations_eV": 3.75, "polarisation_of_plasmon_and_onset": "across c", "lowest_plasmon_eV": 11.45, "interband_onset_eV": null, "reflectance_percent": {"450 nm": 57, "550 nm": 67, "633 nm": 65, "650 nm": 65}, "permittivity_at_633_nm": {"ε1": -9.8, "ε2": 17}, "interband_ε2": {"0.5 eV": 97, "0.75 eV": 62, "1 eV": 41, "1.25 eV": 29, "1.5 eV": 20, "2 eV": 17, "3 eV": 7.7, "5 eV": 4.9}, "plasmonic_quality_−ε1/ε2_at_633_nm": 0.57, "colour_CIELAB": {"L*": 85, "a*": -2, "b*": 8, "C*": 8}, "sunlight_absorbed_by_an_opaque_piece_percent": 32, "daylight_through_a_10_nm_film_percent": 30, "width_of_hyperbolic_range_eV": 0.0, "absorption_of_a_small_sphere_in_water_um2_per_um3": {"400 to 700 nm": 24, "700 to 1350 nm": 4.7}, "mean_interband_ε2_from_800_to_2500_nm": 46}, "ground_state": {"method": "r²SCAN", "program": "dft", "energy_above_hull_meV_per_atom": 60, "magnetic_order": "none"}, "notes_on_the_results": {"notes": ["The free electrons' plasma energy is 4.27 eV (4.5 across c and 3.8 along c). The plasmon is given for light polarised across c, where the crystal conducts best. That polarisation's ε₁ first rises through zero at 6.88 eV, but with an ε₂ of 2.7 that is too damped to count as a plasmon. With such a loss a zero counts only if its width is under a fifth of its energy, and this one's width is 3.55 eV. The lowest zero that is sharp, or has little loss, is the plasmon at 11.45 eV.", "For light polarised across c, the ε₂ of the transitions between bands is already over 1 at 0.3 eV, the lowest energy that is looked at, so no onset is given. A clear window, in which it stays under 1 just above the plasmon, is looked for only where the plasmon lies under 5 eV.", "At 633 nm, by axis, ε is −6.3 + 18i across c and −17 + 15i along c. Depending on the polarisation, it reflects 60% across c and 75% along c, a contrast of 15 points.", "The absorption of a small sphere of it in water has no strong, clear peak between 0.5 and 5 eV, but rises to 104 μm² per μm³ by 5 eV. The sphere's plasmon needs ε₁ near −3.5 and a small ε₂.", "From 6.88 eV to 7.41 eV, ε₁ is negative for one polarisation and positive for another, and that is the widest of several such stretches. But to count as hyperbolic it has to be larger in size than ε₂ in both, and no such range is 0.05 eV wide. Within that stretch it comes nearest at 7.20 eV, where ε is 0.17 + 2.9i across c and −0.14 + 2.0i along c."]}, "run_times": {"this_property": ["r²SCAN single point with independent-particle optics (10 atoms, 324 k-points, 162-point k-mesh for the optics, 150 bands, k·p interpolation between the k-points): 1.7 min on 4 vCPUs (AMD EPYC)."]}}